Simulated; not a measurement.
{"material": "amorphous SiO₂/largely crystalline HfO₂ with an oxide layer of 75% Sc and 25% In", "family": "dipole layers between amorphous silica and largely crystalline hafnia", "design": {"dopant": "Sc", "codopant": "In", "share": 25}, "added_cations_1e14_per_cm2": {"In": 1.81, "Sc": 5.44}, "method": "Learned potentials made this structure. NEP89 quenched the two films, and PET-MAD relaxed them, and then, with every mass set to 25 u, melted the middle of the stack at 5000 K, held it at 3200 K for 4.5 ps, cooled it to 1400 K in 9 ps and then to 100 K, and relaxed it. r²SCAN at 500 eV (PAW, Γ point, dipole correction) then relaxed it for up to 12 steps, towards 0.12 eV/Å. Atoms tagged 0 stayed where the potentials put them, and those tagged 2 moved as one body. The undoped stacks' and crystalline oxides' values were calculated beforehand in the DFT code, with the same PAW files. A threshold shift is the vacuum step of a blank, which is the same stack with a layer of HfO₂, less this stack's.", "check_against_measurements": "This method missed its check: for six elements, differences between mean shifts were 0.32 V off, where 0.25 was allowed and predicting no change gives 0.44. That supports a large change's direction, and not its size. The other quantities are unchecked. No measured shift was compared for In. Measured with Sc alone, in other stacks: −0.05 V for a whole film of its oxide, with fixed charge taken out (Adachi et al., ECS Transactions 11(4), 157, 2007).", "limits": "There is no silicon channel, gate metal or fixed charge, and the layer was put at the interface by hand. The potentials have no explicit long-range electrostatics. PET-MAD's energies favour large dipoles more than r²SCAN's do, so it probably exaggerates differences between layers. The slab's free faces can set its gap. The melt's height is fixed by an assumed volume for each oxide, which the added thickness mostly repeats.", "note": "This is one small glass. Its step scatters from glass to glass by 0.6 to 1.2 V, depending on the layer, so only the mean of many is a prediction. A state's shares are as the DFT code divides it among the atoms, and another division would give other shares.", "zero_of_the_shifts": "The blank only adds HfO₂ to HfO₂, which should shift nothing, yet its vacuum step lies 0.26 ± 0.05 V from that of the stack with no layer, for an unknown cause. So the zero of these shifts is unsure by about that much, and those from the blank were mostly more negative than the measured ones. This layer's mean shift is negative from the blank and positive from the stack with no layer, so the calculation doesn't show which way it moves a threshold.", "threshold_shift_of_all_cells_V": {"mean": -0.006, "standard_error": 0.071, "cells": 124, "mean_from_the_stack_with_no_layer": 0.261}, "r2SCAN": {"vacuum_step_hafnia_less_silica_eV": -1.6, "slab_gap_eV": 3.986, "highest_filled_state_shares": {"O": 0.93, "Si": 0.01, "Hf": 0.03, "Sc": 0.03, "In": 0.0}, "lowest_empty_state_shares": {"O": 0.51, "Si": 0.02, "Hf": 0.14, "Sc": 0.02, "In": 0.31}, "threshold_shift_V": 0.31, "largest_force_left_eV_per_angstrom": 1.174, "dopants": {"In": {"effective_coordination_number": 4.62, "oxygen_bond_angstrom": 2.127, "share_of_its_oxygens_on_Si": 0.3, "share_of_its_oxygens_on_Hf": 0.8}, "Sc": {"effective_coordination_number": 4.82, "oxygen_bond_angstrom": 2.055, "share_of_its_oxygens_on_Si": 0.41, "share_of_its_oxygens_on_Hf": 0.59}}, "Si_O_Si_bridges": 42, "oxygens_on_one_Si": 12, "O_O_bonds": 0}, "structure_from_the_learned_potentials": {"cell_angstrom": [10.5, 10.5, 29.0], "elements": "O Si O Si O O O Si Si Si Si O O O O O O O Si O O O O O O O O Si Si O O O Si Si Si Si O O O O O Si O Si Si O O Si O O O Si Si Si O O Si O O O O O O O O O O Si Si O O Si O O O Hf Hf O O O O Hf Hf O O Hf O O O Hf Hf O Hf O O O O O O Hf Hf Hf O Hf Hf O O O O O O O O O Hf Hf Hf O O O O Hf Hf O O O Hf O O Hf O Hf Hf O Hf O O O O Hf O O O O O O Sc In Sc O O O In Sc O Sc O O O Sc O O O Sc", "tags": "00011100100010000111001100100010110000110000111000011111110011111011111012211122112222122111112111222211121111111112222122222211112121212212222211111111111111111111", "positions_angstrom": [[5.39, 8.342, 5.913], [2.246, 3.444, 5.996], [2.34, 6.485, 7.98], [2.393, 8.979, 11.558], [8.99, 5.291, 10.697], [3.616, 8.535, 12.513], [1.194, 2.421, 5.279], [0.856, 8.887, 6.495], [7.815, 4.362, 10.136], [4.861, 2.137, 6.611], [2.404, 6.354, 6.351], [0.125, 1.775, 7.604], [9.586, 9.098, 10.49], [1.341, 10.381, 6.057], [5.27, 7.155, 8.228], [6.27, 3.005, 6.623], [5.158, 4.375, 8.471], [3.907, 3.842, 10.504], [1.439, 1.286, 11.391], [4.36, 6.22, 11.676], [3.773, 2.955, 5.704], [7.704, 4.504, 8.507], [6.07, 7.778, 13.059], [5.575, 5.147, 14.976], [3.962, 6.274, 5.983], [1.108, 8.76, 8.092], [2.466, 8.138, 10.167], [6.443, 4.4, 7.476], [5.823, 9.786, 6.526], [7.312, 9.922, 5.937], [9.078, 9.233, 13.204], [1.628, 7.661, 5.756], [4.953, 4.766, 11.376], [7.05, 1.61, 10.929], [0.986, 2.712, 8.584], [5.941, 8.342, 9.084], [6.418, 5.698, 6.484], [5.719, 9.681, 8.155], [2.522, 0.07, 11.325], [6.09, 10.381, 15.747], [4.353, 1.982, 8.162], [0.433, 1.247, 6.1], [5.031, 0.62, 6.053], [8.786, 10.09, 6.49], [10.094, 9.546, 11.978], [5.331, 8.422, 10.557], [0.961, 8.703, 12.28], [1.553, 7.498, 8.994], [9.752, 8.802, 6.227], [9.444, 0.815, 5.638], [1.853, 4.984, 5.661], [4.672, 3.937, 14.277], [0.081, 5.13, 10.363], [4.913, 7.73, 11.97], [10.483, 0.617, 11.787], [5.512, 2.682, 14.872], [5.364, 9.413, 16.759], [5.776, 2.164, 10.121], [0.121, 3.906, 9.231], [8.699, 10.322, 8.105], [7.55, 8.24, 9.227], [6.438, 4.955, 10.762], [7.568, 0.215, 10.326], [0.437, 6.552, 9.652], [1.52, 1.877, 9.865], [2.088, 3.343, 7.595], [0.872, 4.902, 11.743], [8.396, 9.604, 9.52], [4.71, 3.049, 9.317], [8.102, 2.85, 10.699], [6.668, 1.29, 12.439], [5.295, 6.881, 6.626], [6.267, 9.488, 18.216], [7.793, 0.588, 23.717], [7.465, 9.338, 21.904], [4.713, 2.33, 19.602], [9.757, 2.462, 16.057], [0.791, 5.635, 18.031], [10.234, 0.593, 23.666], [4.936, 9.344, 21.708], [3.534, 7.681, 19.255], [9.959, 9.215, 16.257], [1.103, 4.088, 22.192], [2.542, 4.086, 23.719], [4.984, 7.592, 23.666], [8.939, 5.838, 23.292], [5.737, 7.86, 16.526], [7.793, 4.088, 23.721], [2.216, 2.338, 21.905], [10.037, 2.327, 19.59], [4.696, 5.833, 19.584], [3.375, 5.54, 17.866], [7.396, 4.102, 18.303], [6.106, 0.635, 20.103], [2.543, 0.587, 23.719], [8.21, 4.159, 16.384], [8.63, 5.992, 17.95], [0.831, 0.632, 19.968], [7.465, 2.339, 21.905], [3.688, 5.837, 23.294], [3.688, 9.336, 23.292], [6.353, 4.089, 22.194], [8.857, 4.096, 19.68], [9.939, 5.976, 19.581], [7.448, 0.675, 18.569], [2.215, 9.338, 21.904], [0.728, 2.492, 17.862], [1.001, 9.358, 17.895], [8.79, 7.734, 19.687], [0.183, 4.018, 15.193], [0.864, 4.002, 20.068], [3.947, 9.799, 17.466], [6.222, 2.348, 18.187], [3.616, 0.507, 19.826], [4.678, 9.31, 19.622], [1.102, 0.588, 22.193], [8.939, 2.338, 23.294], [10.234, 4.093, 23.663], [10.188, 2.345, 21.708], [6.02, 7.539, 19.996], [7.794, 7.588, 23.718], [1.103, 7.588, 22.191], [8.938, 9.338, 23.293], [2.543, 7.586, 23.717], [10.187, 9.347, 21.707], [10.187, 5.847, 21.707], [1.994, 7.359, 17.679], [0.8, 7.59, 19.97], [8.822, 0.616, 19.977], [2.132, 4.003, 18.467], [2.215, 5.836, 21.904], [10.088, 9.335, 19.605], [6.353, 7.588, 22.193], [3.126, 4.214, 14.474], [6.352, 0.587, 22.192], [3.322, 2.383, 18.037], [7.466, 5.837, 21.906], [10.234, 7.593, 23.663], [3.563, 4.087, 19.922], [3.688, 2.337, 23.294], [4.938, 2.344, 21.71], [4.983, 4.092, 23.665], [4.984, 0.589, 23.665], [4.937, 5.846, 21.709], [8.717, 2.171, 17.903], [3.077, 7.424, 16.122], [6.636, 1.162, 14.326], [7.903, 7.646, 13.798], [4.597, 6.258, 16.317], [0.432, 7.453, 16.246], [1.74, 2.325, 12.567], [10.354, 0.589, 15.726], [2.216, 0.606, 18.225], [7.398, 4.133, 14.597], [6.092, 4.144, 20.036], [7.297, 7.522, 18.213], [8.277, 2.251, 14.68], [8.46, 7.91, 15.822], [5.228, 3.958, 12.749], [1.396, 4.0, 13.421], [8.854, 9.652, 17.877], [6.027, 5.708, 18.0], [8.534, 5.72, 14.222], [9.564, 5.904, 16.025]]}, "structure_after_r2SCAN": {"cell_angstrom": [10.5, 10.5, 29.0], "elements": "O Si O Si O O O Si Si Si Si O O O O O O O Si O O O O O O O O Si Si O O O Si Si Si Si O O O O O Si O Si Si O O Si O O O Si Si Si O O Si O O O O O O O O O O Si Si O O Si O O O Hf Hf O O O O Hf Hf O O Hf O O O Hf Hf O Hf O O O O O O Hf Hf Hf O Hf Hf O O O O O O O O O Hf Hf Hf O O O O Hf Hf O O O Hf O O Hf O Hf Hf O Hf O O O O Hf O O O O O O Sc In Sc O O O In Sc O Sc O O O Sc O O O Sc", "tags": "00011100100010000111001100100010110000110000111000011111110011111011111012211122112222122111112111222211121111111112222122222211112121212212222211111111111111111111", "positions_angstrom": [[5.39, 8.342, 5.913], [2.246, 3.444, 5.996], [2.34, 6.485, 7.98], [2.368, 9.016, 11.571], [9.005, 5.214, 10.74], [3.57, 8.55, 12.538], [1.194, 2.421, 5.279], [0.856, 8.887, 6.495], [7.772, 4.387, 10.13], [4.861, 2.137, 6.611], [2.404, 6.354, 6.351], [0.125, 1.775, 7.604], [9.375, 9.364, 10.768], [1.341, 10.381, 6.057], [5.27, 7.155, 8.228], [6.27, 3.005, 6.623], [5.158, 4.375, 8.471], [3.748, 4.066, 10.339], [1.58, 1.38, 11.412], [4.376, 6.29, 11.736], [3.773, 2.955, 5.704], [7.704, 4.504, 8.507], [6.182, 8.071, 12.808], [6.084, 5.409, 14.353], [3.962, 6.274, 5.983], [1.108, 8.76, 8.092], [2.402, 8.127, 10.212], [6.443, 4.4, 7.476], [5.823, 9.786, 6.526], [7.312, 9.922, 5.937], [9.274, 9.515, 13.593], [1.628, 7.661, 5.756], [4.868, 4.849, 11.258], [6.856, 1.65, 10.863], [0.986, 2.712, 8.584], [5.941, 8.342, 9.084], [6.418, 5.698, 6.484], [5.719, 9.681, 8.155], [2.571, 0.094, 11.312], [6.786, 10.631, 15.602], [4.353, 1.982, 8.162], [0.433, 1.247, 6.1], [5.031, 0.62, 6.053], [8.786, 10.09, 6.49], [10.113, 9.769, 12.163], [5.154, 8.492, 10.464], [0.932, 8.813, 12.316], [1.553, 7.498, 8.994], [9.752, 8.802, 6.227], [9.444, 0.815, 5.638], [1.853, 4.984, 5.661], [5.062, 4.136, 14.091], [0.093, 5.146, 10.334], [4.889, 7.838, 11.917], [10.628, 0.797, 11.944], [6.044, 2.965, 14.603], [5.807, 9.548, 16.282], [5.508, 2.268, 10.274], [0.121, 3.906, 9.231], [8.699, 10.322, 8.105], [7.54, 8.291, 9.348], [6.409, 5.023, 10.768], [7.352, 0.353, 10.093], [0.375, 6.578, 9.605], [1.567, 1.902, 9.858], [2.088, 3.343, 7.595], [0.992, 4.979, 11.658], [8.33, 9.708, 9.56], [4.57, 3.106, 9.288], [7.94, 2.863, 10.681], [6.601, 1.175, 12.353], [5.295, 6.881, 6.626], [6.659, 9.457, 17.747], [8.128, 0.73, 23.148], [7.8, 9.48, 21.334], [5.042, 2.458, 19.027], [10.186, 2.64, 15.565], [1.074, 5.8, 17.443], [10.569, 0.735, 23.097], [5.271, 9.487, 21.138], [3.871, 7.875, 18.699], [10.246, 9.397, 15.587], [1.437, 4.23, 21.623], [2.877, 4.229, 23.15], [5.318, 7.735, 23.096], [9.274, 5.981, 22.723], [6.058, 8.047, 15.742], [8.128, 4.23, 23.152], [2.55, 2.48, 21.335], [10.345, 2.459, 19.032], [5.045, 5.994, 19.011], [3.662, 5.766, 17.36], [7.741, 4.213, 17.765], [6.435, 0.75, 19.512], [2.878, 0.73, 23.149], [8.65, 4.308, 15.859], [8.945, 6.004, 17.523], [1.169, 0.79, 19.403], [7.8, 2.482, 21.336], [4.022, 5.98, 22.724], [4.023, 9.479, 22.723], [6.687, 4.232, 21.624], [9.177, 4.175, 19.181], [10.285, 6.102, 19.049], [7.771, 0.779, 17.948], [2.55, 9.48, 21.335], [1.049, 2.682, 17.32], [1.384, 9.518, 17.344], [9.156, 7.908, 19.053], [0.619, 4.26, 14.782], [1.207, 4.181, 19.499], [4.402, 10.023, 16.911], [6.545, 2.478, 17.641], [3.933, 0.656, 19.269], [5.025, 9.46, 19.087], [1.437, 0.731, 21.624], [9.274, 2.481, 22.725], [10.569, 4.236, 23.094], [10.523, 2.488, 21.139], [6.343, 7.628, 19.478], [8.129, 7.73, 23.149], [1.438, 7.731, 21.621], [9.273, 9.48, 22.724], [2.878, 7.729, 23.147], [10.522, 9.49, 21.138], [10.521, 5.989, 21.138], [2.291, 7.548, 17.18], [1.147, 7.721, 19.397], [9.124, 0.77, 19.409], [2.474, 4.166, 17.898], [2.55, 5.979, 21.335], [10.431, 9.516, 19.002], [6.687, 7.731, 21.623], [3.633, 4.572, 14.761], [6.687, 0.73, 21.623], [3.642, 2.526, 17.461], [7.8, 5.98, 21.337], [10.569, 7.736, 23.094], [3.911, 4.221, 19.335], [4.023, 2.48, 22.725], [5.272, 2.486, 21.141], [5.318, 4.235, 23.096], [5.319, 0.732, 23.095], [5.271, 5.989, 21.14], [9.031, 2.317, 17.325], [3.397, 7.671, 15.639], [7.137, 1.385, 14.125], [7.779, 7.824, 13.94], [4.795, 6.38, 15.714], [0.744, 7.675, 15.684], [2.059, 2.482, 12.484], [10.823, 0.793, 15.26], [2.559, 0.748, 17.65], [7.896, 4.374, 14.075], [6.435, 4.314, 19.462], [7.672, 7.573, 17.628], [8.759, 2.479, 14.106], [8.684, 7.96, 15.792], [4.9, 3.867, 12.532], [1.924, 4.236, 13.222], [9.307, 9.974, 17.278], [6.323, 5.852, 17.373], [8.882, 6.067, 13.872], [9.988, 6.041, 15.635]]}, "run_times": ["melt and quench of 2 cells with the learned potential PET-MAD, 64 runs (164 atoms): 2,433 to 5,319 s each on 4 vCPUs (AMD EPYC, Intel Xeon).", "r²SCAN relaxation, 126 runs (164 atoms): 102 to 1,076 s each on 16 vCPUs (AMD EPYC, Intel Xeon).", "HSE06 single point, 4 runs (164 atoms): 652 to 1,494 s each on 16 vCPUs (AMD EPYC, Intel Xeon)."]}